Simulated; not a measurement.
{"formula": "Sr2AgF8", "space_group": "Immm", "property": "altermagnetism and spin splitting", "method": {"name": "r²SCAN", "program": "dft", "known_error": "Its classing of a given order agreed with a second analysis for all 137 antiferromagnets in our tests, so it is as sure as the calculated order and structure."}, "notes": ["The remaining notes are on the crystal's structure and ground state.", "Where the moments lie on non-metals, the gap in r²SCAN can be far narrower than a hybrid functional's.", "r²SCAN can choose the wrong magnetic order, or give one to a crystal that really has none."], "structure": {"cell": {"a": 4.442, "b": 5.129, "c": 12.724}, "sites": [["Ag", "2a", 0, 0, 0], ["Sr", "4i", 0, 0, 0.3171], ["F", "4h", 0, 0.1942, 0.5], ["F", "4j", 0.5, 0, 0.2148], ["F", "8l", 0, 0.2471, 0.1154]], "relaxed_in": "r²SCAN", "starting_structure": "a calculated one from the Alexandria database"}, "values": {"is_altermagnet": false, "largest_spin_moment_within_a_sphere_μB": 0.46}, "ground_state": {"method": "r²SCAN", "program": "dft", "energy_above_hull_meV_per_atom": 40, "magnetic_order": "antiferromagnetic"}, "notes_on_the_results": {"notes": ["In the calculated order, spins are parallel out to 3.14 Å, and opposed in all of the F1–F1 pairs at 4.44 Å and in all at 4.87 Å. An element's sites are numbered as they come in the structure. The real crystal's pattern can be another.", "It isn't an altermagnet, since a translation takes one spin's atoms to the other's, which makes the two spins' bands the same at every k-point. None of the orders that were searched is one."]}}